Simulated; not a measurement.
{"series": "Core levels after a step on several surfaces: first Si(OEt)₄ binds at X–H and loses OEt as EtOH; and in this step the grafted group loses OEt as EtOH to another X–H", "what_changes": "the surface", "about": "These values are gathered from the members' own records, and the series may have further members that aren't given here. A pair of members is compared in the methods that have both. The methods disagree on it if two put it in opposite orders, each by more than any stated margin, and it's otherwise too close to tell if one is within that margin. Signs are counted likewise. A percentage is null where the mean size is within the margin. Agreement between methods doesn't show that they're right.", "quantities": [{"quantity": "Si 2p3/2 binding energy from the clean face's vacuum level, in eV", "methods_and_checks": ["Plane-wave PAW DFT in VASP 6.6.1, as the difference of total energies with and without a core hole, corrected on a surface for the hole's periodic images. Each functional takes the same structure, which r²SCAN+rVV10 in our DFT code relaxed, mostly from a learned potential's proposal. Each element's binding energies are tied to one measured line, so the functionals' agreement on their size shows little, and it's their changes between members that test them. The runs have a frozen core, and on our test molecules r²SCAN's 2p shifts of Al, Si, P and S were on average 6 to 7% larger than all-electron PySCF's, by up to 0.6 eV, and some metals' were off by as large a share or more. A small shift whose initial- and final-state parts nearly cancel can be off by a larger one. A member with unlike atoms of an element gives the sort that its note names. Unless the quantity names an element, that atom can be of another element from one member to the next, as the one that binds comes first. Outside metals each face has its own zero, its vacuum level, so a change of binding energy between faces includes that of their potentials, and spectra wouldn't show it as it stands. Members can differ in their site and coverage, and their own records have the known errors."], "members": [{"member": "amorphous SiO₂ with 4.1 OH per nm²", "note": "2p3/2 of Si in C4H10O2Si, bonded to 2 O, and to 2 O of the surface; its sort is unchecked against measurements", "r²SCAN": 108.6, "HSE06": 108.65, "PBEsol": 108.38}, {"member": "hydroxylated α-Al₂O₃(0001), with 15.3 bridging OH per nm²", "note": "2p3/2 of Si in C4H10O2Si, bonded to 2 O, and to 2 O of the surface; its sort is unchecked against measurements", "r²SCAN": 106.42, "HSE06": 106.43, "PBEsol": 106.24}], "agreement": {"margin": 0.1, "all methods": {"on_each_member's_sign": {"agree": 2, "disagree": 0}, "on_each_pair's_order": {"agree": 1, "disagree": 0}}, "HSE06 against r²SCAN": {"on_each_member's_sign": {"agree": 2, "disagree": 0}, "on_each_pair's_order": {"agree": 1, "disagree": 0}, "mean_difference": 0.03, "mean_absolute_difference_as_percent_of_the_mean_size": 0.0, "mean_absolute_difference_in_changes_between_members_as_percent_of_their_mean_size": 1.8}, "PBEsol against r²SCAN": {"on_each_member's_sign": {"agree": 2, "disagree": 0}, "on_each_pair's_order": {"agree": 1, "disagree": 0}, "mean_difference": -0.2, "mean_absolute_difference_as_percent_of_the_mean_size": 0.2, "mean_absolute_difference_in_changes_between_members_as_percent_of_their_mean_size": 1.8}}}, {"quantity": "O 1s binding energy from the clean face's vacuum level, in eV", "methods_and_checks": ["Plane-wave PAW DFT in VASP 6.6.1, as the difference of total energies with and without a core hole, corrected on a surface for the hole's periodic images. Each functional takes the same structure, which r²SCAN+rVV10 in our DFT code relaxed, mostly from a learned potential's proposal. Each element's binding energies are tied to one measured line, so the functionals' agreement on their size shows little, and it's their changes between members that test them. The runs have a frozen core, and on our test molecules r²SCAN's 2p shifts of Al, Si, P and S were on average 6 to 7% larger than all-electron PySCF's, by up to 0.6 eV, and some metals' were off by as large a share or more. A small shift whose initial- and final-state parts nearly cancel can be off by a larger one. A member with unlike atoms of an element gives the sort that its note names. Unless the quantity names an element, that atom can be of another element from one member to the next, as the one that binds comes first. Outside metals each face has its own zero, its vacuum level, so a change of binding energy between faces includes that of their potentials, and spectra wouldn't show it as it stands. Members can differ in their site and coverage, and their own records have the known errors."], "members": [{"member": "amorphous SiO₂ with 4.1 OH per nm²", "note": "1s of O in C4H10O2Si, bonded to C and Si; its sort is unchecked against measurements", "r²SCAN": 538.09, "HSE06": 538.09, "PBEsol": 538.15}, {"member": "hydroxylated α-Al₂O₃(0001), with 15.3 bridging OH per nm²", "note": "1s of O in C4H10O2Si, bonded to C and Si; its sort is unchecked against measurements", "r²SCAN": 536.65, "HSE06": 536.62, "PBEsol": 536.73}], "agreement": {"margin": 0.1, "all methods": {"on_each_member's_sign": {"agree": 2, "disagree": 0}, "on_each_pair's_order": {"agree": 1, "disagree": 0}}, "HSE06 against r²SCAN": {"on_each_member's_sign": {"agree": 2, "disagree": 0}, "on_each_pair's_order": {"agree": 1, "disagree": 0}, "mean_difference": -0.015, "mean_absolute_difference_as_percent_of_the_mean_size": 0.0, "mean_absolute_difference_in_changes_between_members_as_percent_of_their_mean_size": 2.1}, "PBEsol against r²SCAN": {"on_each_member's_sign": {"agree": 2, "disagree": 0}, "on_each_pair's_order": {"agree": 1, "disagree": 0}, "mean_difference": 0.07, "mean_absolute_difference_as_percent_of_the_mean_size": 0.0, "mean_absolute_difference_in_changes_between_members_as_percent_of_their_mean_size": 1.4}}}, {"quantity": "C 1s binding energy from the clean face's vacuum level, in eV", "methods_and_checks": ["Plane-wave PAW DFT in VASP 6.6.1, as the difference of total energies with and without a core hole, corrected on a surface for the hole's periodic images. Each functional takes the same structure, which r²SCAN+rVV10 in our DFT code relaxed, mostly from a learned potential's proposal. Each element's binding energies are tied to one measured line, so the functionals' agreement on their size shows little, and it's their changes between members that test them. The runs have a frozen core, and on our test molecules r²SCAN's 2p shifts of Al, Si, P and S were on average 6 to 7% larger than all-electron PySCF's, by up to 0.6 eV, and some metals' were off by as large a share or more. A small shift whose initial- and final-state parts nearly cancel can be off by a larger one. A member with unlike atoms of an element gives the sort that its note names. Unless the quantity names an element, that atom can be of another element from one member to the next, as the one that binds comes first. Outside metals each face has its own zero, its vacuum level, so a change of binding energy between faces includes that of their potentials, and spectra wouldn't show it as it stands. Members can differ in their site and coverage, and their own records have the known errors."], "members": [{"member": "amorphous SiO₂ with 4.1 OH per nm²", "note": "1s of C in C4H10O2Si, bonded to 2 H, O and C; its sort is unchecked against measurements", "r²SCAN": 292.22, "HSE06": 292.27, "PBEsol": 292.17}, {"member": "hydroxylated α-Al₂O₃(0001), with 15.3 bridging OH per nm²", "note": "1s of C in C4H10O2Si, bonded to 2 H, O and C; its sort is unchecked against measurements", "r²SCAN": 291.14, "HSE06": 291.17, "PBEsol": 291.09}], "agreement": {"margin": 0.1, "all methods": {"on_each_member's_sign": {"agree": 2, "disagree": 0}, "on_each_pair's_order": {"agree": 1, "disagree": 0}}, "HSE06 against r²SCAN": {"on_each_member's_sign": {"agree": 2, "disagree": 0}, "on_each_pair's_order": {"agree": 1, "disagree": 0}, "mean_difference": 0.04, "mean_absolute_difference_as_percent_of_the_mean_size": 0.0, "mean_absolute_difference_in_changes_between_members_as_percent_of_their_mean_size": 1.9}, "PBEsol against r²SCAN": {"on_each_member's_sign": {"agree": 2, "disagree": 0}, "on_each_pair's_order": {"agree": 1, "disagree": 0}, "mean_difference": -0.05, "mean_absolute_difference_as_percent_of_the_mean_size": 0.0, "mean_absolute_difference_in_changes_between_members_as_percent_of_their_mean_size": 0.0}}}, {"quantity": "shift from the substrate's own line, of a surface atom that the species has changed, in eV", "methods_and_checks": ["Plane-wave PAW DFT in VASP 6.6.1, as the difference of total energies with and without a core hole, corrected on a surface for the hole's periodic images. Each functional takes the same structure, which r²SCAN+rVV10 in our DFT code relaxed, mostly from a learned potential's proposal. Each element's binding energies are tied to one measured line, so the functionals' agreement on their size shows little, and it's their changes between members that test them. The runs have a frozen core, and on our test molecules r²SCAN's 2p shifts of Al, Si, P and S were on average 6 to 7% larger than all-electron PySCF's, by up to 0.6 eV, and some metals' were off by as large a share or more. A small shift whose initial- and final-state parts nearly cancel can be off by a larger one. A member with unlike atoms of an element gives the sort that its note names. Unless the quantity names an element, that atom can be of another element from one member to the next, as the one that binds comes first. Outside metals each face has its own zero, its vacuum level, so a change of binding energy between faces includes that of their potentials, and spectra wouldn't show it as it stands. Members can differ in their site and coverage, and their own records have the known errors."], "members": [{"member": "amorphous SiO₂ with 4.1 OH per nm²", "note": "1s of surface O bonded to Si, and to Si of the species; its sort is unchecked against measurements", "r²SCAN": 0.06, "HSE06": 0.09, "PBEsol": 0.09}, {"member": "hydroxylated α-Al₂O₃(0001), with 15.3 bridging OH per nm²", "note": "1s of surface O bonded to 2 Al, and to Si of the species; its sort is unchecked against measurements", "r²SCAN": 1.02, "HSE06": 1.01, "PBEsol": 0.98}], "agreement": {"margin": 0.1, "all methods": {"on_each_member's_sign": {"agree": 1, "disagree": 0, "too_close_to_tell": 1}, "on_each_pair's_order": {"agree": 1, "disagree": 0}}, "HSE06 against r²SCAN": {"on_each_member's_sign": {"agree": 1, "disagree": 0, "too_close_to_tell": 1}, "on_each_pair's_order": {"agree": 1, "disagree": 0}, "mean_difference": 0.01, "mean_absolute_difference_as_percent_of_the_mean_size": 3.7, "mean_absolute_difference_in_changes_between_members_as_percent_of_their_mean_size": 4.2}, "PBEsol against r²SCAN": {"on_each_member's_sign": {"agree": 1, "disagree": 0, "too_close_to_tell": 1}, "on_each_pair's_order": {"agree": 1, "disagree": 0}, "mean_difference": -0.005, "mean_absolute_difference_as_percent_of_the_mean_size": 6.5, "mean_absolute_difference_in_changes_between_members_as_percent_of_their_mean_size": 7.3}}}]}